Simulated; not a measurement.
{"series": "Ions by the loss of Cl from InCl2L (L neutral), in the gas", "what_changes": "the ligand L", "about": "These values are gathered from the members' own records, and the series may have further members that aren't given here. A pair of members is compared in the methods that have both. The methods disagree on it if two put it in opposite orders, each by more than any stated margin, and it's otherwise too close to tell if one is within that margin. Signs are counted likewise. A percentage is null where the mean size is within the margin. Agreement between methods doesn't show that they're right.", "quantities": [{"quantity": "the threshold at 0 K of dissociative attachment, with the electron on what is lost, in eV"}, {"quantity": "the threshold at 0 K of dissociative ionisation, in eV", "methods_and_checks": ["A threshold is the least energy that an electron has to bring for the parts at rest, with no barrier or resonance calculated, and a negative one means that the step gives out energy. Single points in PySCF, in a triple-zeta basis with diffuse functions (quadruple zeta for CCSD(T)), on ωB97X-D3(BJ) structures, with a shared spin–orbit shift and, unless the value is vertical, zero-point energy. A member may never have been made. Each ion has the lowest form that any start reached. Other isomers weren't searched for, and may lie lower. The check that follows covers only the members that are marked as within it. On 16 measured thresholds of dissociative ionisation (of halomethanes, three hydrides and three carbonyls), ωB97M-V is off by a mean of 0.25 eV (2.1%), which passes the limit of 3% that was set beforehand, as do its trends."], "members": [{"member": "e⁻ + InCl2(PH3) → InCl(PH3)⁺ + Cl + 2 e⁻ (L = PH3, phosphine)", "ωB97M-V": 10.43, "PBE0-D3(BJ)": 10.35, "r²SCAN-D4": 10.45, "B2GP-PLYP-D3(BJ)": 10.31, "CCSD(T)": 10.4}, {"member": "e⁻ + InCl2(AsH3) → InCl(AsH3)⁺ + Cl + 2 e⁻ (L = AsH3, arsine)", "ωB97M-V": 10.44, "PBE0-D3(BJ)": 10.36, "r²SCAN-D4": 10.47, "B2GP-PLYP-D3(BJ)": 10.32, "CCSD(T)": 10.4}, {"member": "e⁻ + InCl2(NH3) → InCl(NH3)⁺ + Cl + 2 e⁻ (L = NH3, ammine)", "ωB97M-V": 10.47, "PBE0-D3(BJ)": 10.4, "r²SCAN-D4": 10.5, "B2GP-PLYP-D3(BJ)": 10.37, "CCSD(T)": 10.45}, {"member": "e⁻ + InCl2(NMe3) → InCl(NMe3)⁺ (as loosely held pieces) + Cl + 2 e⁻ (L = NMe3, trimethylamine)", "note": "InCl(NMe3)⁺ has 1 stretched or broken In–N bond (5.69 Å). Without the long bond, its pieces are InCl (Hirshfeld charge +0.12) and C3H9N (Hirshfeld charge +0.88). So this value isn't comparable with an intact ion's.", "ωB97M-V": 10.02, "PBE0-D3(BJ)": 9.87, "r²SCAN-D4": 9.97, "B2GP-PLYP-D3(BJ)": 9.91, "CCSD(T)": 10.05}, {"member": "e⁻ + InCl2(OH2) → InCl(OH2)⁺ + Cl + 2 e⁻ (L = OH2, aqua)", "ωB97M-V": 10.71, "PBE0-D3(BJ)": 10.66, "r²SCAN-D4": 10.77, "B2GP-PLYP-D3(BJ)": 10.61, "CCSD(T)": 10.66}], "agreement": {"margin": 0.05, "all methods": {"on_each_member's_sign": {"agree": 5, "disagree": 0}, "on_each_pair's_order": {"agree": 7, "disagree": 0, "too_close_to_tell": 3}}, "PBE0-D3(BJ) against ωB97M-V": {"on_each_member's_sign": {"agree": 5, "disagree": 0}, "on_each_pair's_order": {"agree": 7, "disagree": 0, "too_close_to_tell": 3}, "mean_difference": -0.086, "mean_absolute_difference_as_percent_of_the_mean_size": 0.8, "mean_absolute_difference_in_changes_between_members_as_percent_of_their_mean_size": 14.8}, "r²SCAN-D4 against ωB97M-V": {"on_each_member's_sign": {"agree": 5, "disagree": 0}, "on_each_pair's_order": {"agree": 7, "disagree": 0, "too_close_to_tell": 3}, "mean_difference": 0.018, "mean_absolute_difference_as_percent_of_the_mean_size": 0.4, "mean_absolute_difference_in_changes_between_members_as_percent_of_their_mean_size": 16.2}, "B2GP-PLYP-D3(BJ) against ωB97M-V": {"on_each_member's_sign": {"agree": 5, "disagree": 0}, "on_each_pair's_order": {"agree": 7, "disagree": 0, "too_close_to_tell": 3}, "mean_difference": -0.11, "mean_absolute_difference_as_percent_of_the_mean_size": 1.1, "mean_absolute_difference_in_changes_between_members_as_percent_of_their_mean_size": 4.2}, "CCSD(T) against ωB97M-V": {"on_each_member's_sign": {"agree": 5, "disagree": 0}, "on_each_pair's_order": {"agree": 7, "disagree": 0, "too_close_to_tell": 3}, "mean_difference": -0.022, "mean_absolute_difference_as_percent_of_the_mean_size": 0.3, "mean_absolute_difference_in_changes_between_members_as_percent_of_their_mean_size": 12.7}}}, {"quantity": "the threshold at 0 K of dissociative attachment, with the electron on what remains, in eV"}]}